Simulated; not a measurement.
{"formula": "MgHgSe2", "space_group": "R3m", "property": "lattice thermal conductivity", "of": {"temperature_K": 600}, "method": {"name": "the phonons' Boltzmann equation with three-phonon, four-phonon and isotope scattering, and wave-like tunnelling between branches, on forces from r²SCAN+rVV10", "program": "The DFT code, phono3py 4.13 and FourPhonon 1.3, with our own scripts for the force constants", "known_error": "In our tests near 300 K, some in PBEsol, crystals that were too anharmonic for this method or had imaginary modes came out at 0.3 to 4 times the measured value."}, "notes": ["Mg and Hg are ordered here on sites with like surroundings, over which a real sample may mix them at random. The conductivity is the ordered model's. Scattering by disorder is left out, so the disordered alloy's may be several times lower, above all where it mixes unlike masses.", "An element's sites are numbered in the order in which the structure lists them.", "Wavevectors q are in the reciprocal axes of the conventional cell.", "The values leave out spin–orbit coupling.", "The remaining notes are on the crystal's structure and ground state.", "Without spin–orbit coupling, a narrow gap in r²SCAN+rVV10 of a compound of Sb, Te, Hg or Tl can be too wide as well as too narrow."], "caution": "Some of these results are doubtful; see the notes after them.", "values": {"conductivity_W_per_m_K": null}, "structure": {"cell": {"a": 4.284, "c": 20.745}, "sites": [["Mg", "3a", 0, 0, 0], ["Hg", "3a", 0, 0, 0.4967], ["Se", "3a", 0, 0, 0.3684], ["Se", "3a", 0, 0, 0.876]], "relaxed_in": "r²SCAN+rVV10", "starting_structure": "a calculated one from the Alexandria database"}, "ground_state": {"method": "r²SCAN+rVV10", "program": "dft", "energy_above_hull_meV_per_atom": 36, "magnetic_order": "none"}, "notes_on_the_results": {"notes": ["The conductivity isn't settled, since in displacements as large as thermal motion's at 600 K the cubic forces are 38.1% of the harmonic ones, and we trust force constants of the lattice at rest only up to 30%. The fitted force constants give no imaginary phonon.", "Its phonons' widths are on average 20.0% of their frequencies, counting none as over 100%, where we trust this perturbation theory only up to 8%. Without four-phonon scattering, whose calculated rates are unsure once they are so high, the mean width would be 8.9%. The solution itself came to 0.73 W/(m K), as a mean over directions. That and the figures below may be far off, and count as no values. In our tests, crystals that were too anharmonic mostly came out at 0.4 to 0.9 times their measured conductivities, but CuI at 4 times. The force constants were fitted to the forces in 150 randomly displaced supercells, with Born charges found by perturbation theory with r²SCAN.", "By direction, the solution came to 0.88 W/(m K) in the plane of a and b, and 0.43 along c.", "The heat capacity is 1.49 MJ/(m³ K). In displacements as large as classical thermal motion's, the cubic forces are 38% of the harmonic ones. The strongest bonds set that figure, which says little of a loosely held atom. Over all the modes, most of which carry little heat, the phonons' widths are on average 20.0% of their frequencies, and would be 8.9% without four-phonon scattering. Four-phonon collisions make 51% of the scattering of those that carry the heat.", "Half of the heat is carried by phonons below 67 cm⁻¹, and nine tenths below 96, in a spectrum that reaches 309 and whose widest gap runs from 183 to 264. Half is carried by free paths of over 3.8 nm, in modes that hold 3.2% of the heat capacity. Half is carried by phonons that are faster than 2.0 km/s, and half by those that live longer than 1.8 ps. These medians follow whichever modes still carry the heat, so more scattering can raise them. Those figures are of the mean over directions. In the worst one, half of the heat is carried by modes that hold 0.10% of the heat capacity, and the carriers' velocities have a median component that way of 1.2 km/s, and their lifetimes a median of 13 ps. In the best, those are 2.2%, 1.7 km/s and 1.8 ps.", "By frequency, in steps of 20 cm⁻¹ from zero, the shares of the heat are 21, 8, 14, 26, 23 and 5%, with 3% above 120. By branch, counted from the lowest at each wavevector, the first 6 carry 7, 13, 12, 39, 26 and 1%, and the other 6 together 2%.", "These are the 8 modes with the largest shares of the heat on this mesh of 3,249 wavevectors, each with its number of equivalent wavevectors, its frequency, speed and lifetime, and their joint share: branch 2 at q = (1/19, 0, 0), ×6, 7 cm⁻¹, 1.8 km/s, 58 ps, 3.9%; branch 2 at q = (0, 1/19, 1/3), ×6, 13 cm⁻¹, 2.1 km/s, 23 ps, 2.1%; branch 3 at q = (0, 0, 1/3), ×2, 20 cm⁻¹, 3.6 km/s, 18 ps, 2.1%; branch 3 at q = (1/19, 0, 0), ×6, 17 cm⁻¹, 3.3 km/s, 9.0 ps, 2.0%; branch 1 at q = (1/19, 0, 0), ×6, 7 cm⁻¹, 1.5 km/s, 41 ps, 1.8%; branch 3 at q = (0, 1/19, 1/3), ×6, 23 cm⁻¹, 2.7 km/s, 6.2 ps, 0.9%; branch 3 at q = (1/19, 0, 1/3), ×6, 22 cm⁻¹, 2.8 km/s, 5.3 ps, 0.8%; branch 2 at q = (2/19, 0, 0), ×6, 14 cm⁻¹, 1.7 km/s, 17 ps, 0.7%. The modes nearest Γ also stand for the longer waves that the mesh misses, so their shares, and those of the lowest frequencies, depend on the mesh. The four-phonon rates are sampled at random, so the lifetime and share of a mode that is scattered mostly that way can be far off.", "It would be 115% higher without four-phonon scattering, 1% higher with one isotope of each element, and 1% lower by relaxation times, which treat every collision as resisting the flow. The rise without four-phonon scattering is more than those collisions' share suggests, partly since it rests on modes with little other scattering, which are sampled coarsely. Tunnelling between modes gives 24% of it, or 0.17 W/(m K), which is left out of the shares of the heat above. Our own correction for the longest sound waves, which phono3py's mesh samples poorly, gives 5% of the conductivity. In grains of 100 nm, whose walls scatter every phonon, it is 0.68 W/(m K), or 93% as much. Of the heat in those grains, tunnelling aside, half is carried below 69 cm⁻¹ and nine tenths below 97, and the lowest three branches carry 27%. With the bulk crystal's tunnelling, the conductivity within such a grain is 0.83 W/(m K) along a, 0.83 along b and 0.36 along c. Tunnelling isn't calculated again for the mean values without four-phonon scattering, with one isotope of each element and in grains, but is held at 0.17 W/(m K).", "By the fitted force constants, the lowest optical mode at Γ is 30 cm⁻¹, moving the atoms mostly perpendicular to c, with 56% of its kinetic energy on Se (54% on Se1), 27% on Hg and 17% on Mg; and the lowest mode of the waves that double the cell, at q = (0, 1/2, 1), is 14 cm⁻¹, moving the atoms mostly perpendicular to c, with 83% of its kinetic energy on Hg and 17% on Se (17% on Se2). Under 40 cm⁻¹ the fit can be off by tens of cm⁻¹, and can hide a weak instability.", "At 600 K its phonons are strongly damped. Heat then also shifts their frequencies, which is left out, and can change the value by a third or more.", "A separate calculation of its harmonic spectrum, by frozen waves, found no imaginary mode at its own wavevectors."]}, "run_times": {"this_property": ["Drawing of randomly displaced supercells: 1 s on 4 vCPUs (AMD EPYC).", "r²SCAN+rVV10 single point, 80 runs: from 9 s (20 atoms, 18 k-points) to 29 s (32 atoms, 12 k-points) on 16 vCPUs (AMD EPYC), summing to 19 min.", "r²SCAN+rVV10 single point, 74 runs: from 12 s (16 atoms, 2×2×2 k-mesh) to 37 s (28 atoms, 2×2×2 k-mesh) on 4 vCPUs (AMD EPYC), summing to 29 min.", "r²SCAN DFPT permittivity and Born charges with their ground state (4 atoms, 392 k-points, further k-points of its own for the field's response): 15 s on 16 vCPUs (AMD EPYC).", "phono3py and FourPhonon, phonon Boltzmann transport with three-phonon scattering and randomly sampled four-phonon processes, after a fit of force constants to given forces (4 atoms, 3,249 three-phonon q-points): 2.5 min on 16 vCPUs (AMD EPYC).", "Together these used 7.7 vCPU-hours."]}}